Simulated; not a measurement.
{"formula": "La2Co3RuP4", "space_group": "P-4m2", "property": "optical response and colour of a metal", "method": {"name": "r²SCAN", "program": "dft", "known_error": "In our tests on 21 metals, its reflectance near 633 nm missed the measured one by 4 percentage points in the median, but by 19 to 28 in copper, TiN and AuAl₂, and in an earlier test by 38 in VN."}, "notes": ["The spectrum is that of independent particles, without local fields or spin–orbit coupling. The free electrons' damping isn't calculated, but taken as 0.1 eV. The transitions between bands are smeared by 0.1 eV, and their lifetimes, which would smooth peaks and dips, are left out.", "A reflectance is a flat surface's at normal incidence, and the colour is that of its mirror reflection in daylight. They and ε are means over polarisations. The film is free-standing and has that mean ε, and the sunlight is AM1.5G. The sphere is far smaller than the wavelength, and a value for a range is a mean over photon energy.", "r²SCAN misplaces the f levels of La, so the transitions from or to them are unreliable.", "The lowest plasmon is taken as the first energy at which ε₁ rises through zero with an ε₂ under 2, or under 5 if that zero is sharp. The strongest peak of energy loss can lie far higher. Over 8 eV ε₁ often grazes zero, so the plasmon can be many eV wide, and another zero could have counted. Its energy hasn't been tested against measurement.", "The remaining notes are on the crystal's structure and ground state.", "r²SCAN puts the magnetic metals Cr, Fe and Co too low in energy beside many of their compounds, so one that has been made can seem unstable, most of all where that element is among its competing phases."], "values": {"unscreened_plasma_energy_of_free_electrons_eV": 3.4, "least_unscreened_plasma_energy_over_polarisations_eV": 1.8, "polarisation_of_plasmon_and_onset": "across c", "lowest_plasmon_eV": 18.09, "interband_onset_eV": null, "reflectance_percent": {"450 nm": 42, "550 nm": 50, "633 nm": 52, "650 nm": 53}, "permittivity_at_633_nm": {"ε1": 1.8, "ε2": 20}, "interband_ε2": {"0.5 eV": 31, "0.75 eV": 30, "1 eV": 21, "1.25 eV": 22, "1.5 eV": 21, "2 eV": 19, "3 eV": 12, "5 eV": 9.8}, "colour_CIELAB": {"L*": 76, "a*": 0, "b*": 7, "C*": 7}, "sunlight_absorbed_by_an_opaque_piece_percent": 49, "daylight_through_a_10_nm_film_percent": 27, "width_of_hyperbolic_range_eV": 0.0, "absorption_of_a_small_sphere_in_water_um2_per_um3": {"400 to 700 nm": 16, "700 to 1350 nm": 5.5}, "mean_interband_ε2_from_800_to_2500_nm": 25}, "structure": {"cell": {"a": 4.047, "c": 9.371}, "sites": [["La", "2g", 0, 0.5, 0.2626], ["Co", "1a", 0, 0, 0], ["Co", "2g", 0, 0.5, 0.6071], ["Ru", "1b", 0.5, 0.5, 0], ["P", "1c", 0.5, 0.5, 0.5], ["P", "1d", 0, 0, 0.5], ["P", "2g", 0, 0.5, 0.8671]], "relaxed_in": "r²SCAN", "starting_structure": "a calculated one from the Alexandria database"}, "ground_state": {"method": "r²SCAN", "program": "dft", "energy_above_hull_meV_per_atom": 71, "magnetic_order": "none"}, "notes_on_the_results": {"notes": ["The free electrons' plasma energy is 3.40 eV (4.0 across c and 1.8 along c). The plasmon is given for light polarised across c, where the crystal conducts best. That polarisation's ε₁ first rises through zero at 0.88 eV, but with an ε₂ of 18 that is too damped to count as a plasmon. The lowest zero that is sharp, or has little loss, is the plasmon at 18.09 eV.", "Up to 8 eV, the mean ε₂ of the transitions between bands has a local peak of 9.2 at 6.9 eV. For light polarised across c, the ε₂ of the transitions between bands is already over 1 at 0.3 eV, the lowest energy that is looked at, so no onset is given. A clear window, in which it stays under 1 just above the plasmon, is looked for only where the plasmon lies under 5 eV.", "At 633 nm, by axis, ε is 4.9 + 18i across c and −4.2 + 23i along c. Depending on the polarisation, it reflects 49% across c and 60% along c, a contrast of 11 points.", "The absorption of a small sphere of it in water has no strong, clear peak between 0.5 and 5 eV, but rises to 41 μm² per μm³ by 5 eV. The sphere's plasmon needs ε₁ near −3.5 and a small ε₂.", "From 1.86 eV to 2.40 eV, ε₁ is negative for one polarisation and positive for another, and that is the widest of several such stretches. But to count as hyperbolic it has to be larger in size than ε₂ in both, and no such range is 0.05 eV wide. Within that stretch it comes nearest at 2.16 eV, where ε is 5.3 + 19i across c and −4.3 + 15i along c."]}, "run_times": {"this_property": ["r²SCAN single point with independent-particle optics (10 atoms, 384 k-points, 192-point k-mesh for the optics, 147 bands, k·p interpolation between the k-points): 2.0 min on 4 vCPUs (AMD EPYC)."]}}